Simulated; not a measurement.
{"formula": "KNpH2Br8", "space_group": "P-1", "property": "refractive index and optical absorption", "method": {"name": "r²SCAN+rVV10 by independent particles, moved to HSE06's gap, without excitons, local fields, phonons or spin–orbit coupling", "program": "dft", "known_error": "We have no test on magnets, and in our tests on 54 other crystals with direct gaps over 1.2 eV, it missed the refractive index measured below the gap by 3% on average."}, "notes": ["Spin–orbit coupling, which is left out, splits a partly filled f shell, and may change the gap and this spectrum markedly.", "The onsets share the error of HSE06's gap. We have no test on such magnets, and in our tests on four magnetic dioxides of actinides HSE06 missed the measured gap by 0.3 eV on average.", "The remaining notes are on the crystal's structure and ground state.", "A partly filled 5f shell has several states in r²SCAN, and a calculation can end in one that is up to 0.1 eV per atom above the lowest, with another gap and another ranking of the magnetic orders.", "The ground state's moments on neptunium are the spins alone, without the orbital moments that spin–orbit coupling brings. The real moments on neptunium, and their order, may be quite different, or they may vanish.", "r²SCAN puts the filled 5f levels of neptunium too high and the empty ones too low, so the real gap may be much wider than r²SCAN's, as it was by 1.5 to 2 eV in our tests of three dioxides.", "With spin–orbit coupling a gap in r²SCAN+rVV10 is usually too narrow, so it needn't be nearer the real one than the gap without.", "r²SCAN+rVV10 can choose the wrong magnetic order, or give one to a crystal that really has none."], "caution": "Some of these results are doubtful; see the notes after them.", "values": {"refractive_index_at_long_wavelengths": 1.92, "electronic_permittivity": 3.7, "refractive_index_at_589_nm": 2.11, "refractive_index_at_589_nm_by_polarisation": {"at 42° from c": 2.04, "nearly perpendicular to the ac plane": 2.13, "at 45° from a": 2.16}, "birefringence_at_long_wavelengths": 0.082, "birefringence_at_589_nm": 0.112, "abbe_number": null, "onset_of_direct_absorption_at_1_per_μm_eV": 2.3, "onset_above_band_gap_eV": 0.36, "onset_of_direct_absorption_at_10_per_μm_eV": 2.52, "direct_absorption_at_589_nm_per_μm": 0.72, "efficiency_of_an_ideal_solar_cell_0.5_μm_thick_by_direct_absorption_percent": 16.4}, "structure": {"cell": {"a": 6.666, "b": 7.026, "c": 9.163, "alpha": 113.66, "beta": 94.06, "gamma": 102.55}, "sites": [["K", "1a", 0, 0, 0], ["Np", "1b", 0, 0, 0.5], ["H", "2i", 0.4594, 0.536, 0.8018], ["Br", "2i", 0.0624, 0.7158, 0.2166], ["Br", "2i", 0.1442, 0.787, 0.651], ["Br", "2i", 0.3849, 0.2535, 0.5463], ["Br", "2i", 0.5077, 0.7322, 0.9509]], "relaxed_in": "r²SCAN+rVV10", "starting_structure": "a calculated one from the Alexandria database"}, "ground_state": {"method": "r²SCAN+rVV10", "program": "dft", "energy_above_hull_meV_per_atom": 41, "magnetic_order": "ferrimagnetic"}, "notes_on_the_results": {"notes": ["Every transition is moved up by 1.06 eV, which makes the least direct gap 1.94 eV, as in HSE06. That is also its band gap.", "The transition across r²SCAN+rVV10's least direct gap is forbidden or nearly so: its Kane energy 2|p|²/m is under 0.01 eV. The first transition at that point whose mean Kane energy is 1 eV or more lies 2.41 eV higher.", "Direct absorption that is under 1 per μm, but can still matter in a thick piece, begins at the least direct gap of 1.94 eV.", "Some polarisation reaches 1 per μm at 2.04 eV, and at 2.33 eV all of them do, a spread of 0.29 eV. The first polarisation lies at 48° from c and the last at 25° from b, 68° apart. In between, the strongest absorption falls back to 0.08 per μm, at 2.22 eV.", "Up to 9 eV, the mean ε₂, smoothed by 0.1 eV, has 5 peaks, of which the lowest in energy and the most prominent are 1.9 at 2.7 eV, 2.3 at 4.9 eV, 2.0 at 5.9 eV and 3.3 at 7.4 eV.", "Light of 589 nm lies above the direct gap, so the index there is the real part of a complex one, which we haven't tested and which can change fast with the wavelength. The mean index rises by 0.1374 from 656 to 486 nm, for an Abbe number of 8.1, which doesn't count, since the crystal absorbs at or near those wavelengths.", "Sunlight (AM1.5G) offers 16.0 mA/cm² above the band gap of 1.94 eV, of which a film 500 nm thick on a mirror, with no reflection at its front, absorbs 10.9. With only the radiative loss of a perfect absorber with that gap, a film's efficiency would be 16.4%. That is as uncertain as the absorption near the edge.", "The shift exceeds the gap that it corrects, so the strength of the absorption near the edge is uncertain. Where that absorption is strong, the index is uncertain too, even at long wavelengths. In a magnet one shift for all transitions is crude, and those within an ion's own shell, which colour many such crystals, are missing. Its magnetic order, with its orbitals, has less symmetry than the given structure, and so adds to any difference between polarisations. Domains, or warmth, would average that part out. Local fields would lower the index and the absorption most for light polarised perpendicular to its chains. With Np, spin–orbit coupling could lower the edge by anything from almost nothing to about 1.2 eV, and no value from this spectrum is corrected for that. If p, d or f levels of Np form a band edge, spin–orbit coupling mixes them, which can brighten a weak or forbidden transition, though not one that parity forbids, and can shrink the spread between polarisations. r²SCAN+rVV10 misplaces the f levels of Np, so the transitions from or to them are unreliable.", "The remaining notes are on the crystal's structure and ground state.", "Its opposed Np moments are equal, as in an antiferromagnet, and it counts as ferrimagnetic only because the cell that was calculated lacks the symmetry that relates their sites in the structure that is given.", "In its magnetic order, a distortion shifts atoms by up to 0.02 Å, which is averaged out in the structure that is given."]}, "run_times": {"this_property": ["HSE06 single point with band energies, 2 runs (24 atoms, 12 k-points, bands at 7 k-points, spin-polarised): 21 to 29 min each on 32 vCPUs (Intel Xeon).", "PBEsol+U single point, 2 runs (24 atoms, 4 k-points, spin-polarised): 37 s to 6.5 min each on 4 vCPUs (Intel Xeon).", "PBEsol+U search for the lowest filling of the orbitals (24 atoms, 4 k-points, spin-polarised, light settings): 7.2 min on 4 vCPUs (Intel Xeon).", "r²SCAN+rVV10 single point with independent-particle optics, 2 runs (24 atoms, 60 k-points, spin-polarised): 4.8 min (1 k-point for the optics, 63 empty bands) and 25 min (155 empty bands, k·p interpolation between the k-points) on 16 vCPUs (AMD EPYC).", "Together these used 35 vCPU-hours."]}}